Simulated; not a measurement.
{"formula": "C16H12B2Mn2O6", "space_group": "P2_1/c", "property": "refractive index and optical absorption", "method": {"name": "r²SCAN+rVV10 by independent particles, moved to HSE06's gap, without excitons, local fields, phonons or spin–orbit coupling", "program": "dft", "known_error": "In our tests on three crystals of molecules or rare-gas atoms the refractive index was 6 to 9% too high, partly because their relaxed cells are denser than the measured ones."}, "notes": ["The onsets rest on HSE06's gap, which is too narrow in such crystals, and leave out excitons, which lower a real edge and so take back much of that error, or reverse it. In our two tests, that gap lay 0.3 and 0.4 eV above the measured edge of absorption.", "The remaining notes are on the crystal's structure and ground state.", "In a crystal of molecules, the gap in r²SCAN+rVV10 was typically 35 to 45% narrower than by G₀W₀ in our tests."], "values": {"refractive_index_at_long_wavelengths": 1.86, "electronic_permittivity": 3.48, "refractive_index_at_589_nm": 1.92, "refractive_index_at_589_nm_by_polarisation": {"along c": 1.86, "perpendicular to the bc plane": 1.92, "along b": 1.96}, "birefringence_at_long_wavelengths": 0.08, "birefringence_at_589_nm": 0.103, "abbe_number": 23, "onset_of_direct_absorption_at_1_per_μm_eV": 4.36, "onset_above_band_gap_eV": 0.0, "onset_of_direct_absorption_at_10_per_μm_eV": 4.36, "direct_absorption_at_589_nm_per_μm": 0, "efficiency_of_an_ideal_solar_cell_0.5_μm_thick_by_direct_absorption_percent": 0.0}, "structure": {"cell": {"a": 6.522, "b": 10.887, "c": 11.475, "beta": 98.07}, "sites": [["Mn", "4e", 0.2273, 0.2128, 0.0642], ["H", "4e", 0.0683, 0.198, 0.3328], ["H", "4e", 0.1026, 0.6916, 0.8146], ["H", "4e", 0.2057, 0.7158, 0.5339], ["H", "4e", 0.2379, 0.0549, 0.6868], ["H", "4e", 0.4189, 0.5761, 0.9956], ["H", "4e", 0.4112, 0.0289, 0.3486], ["B", "4e", 0.401, 0.0357, 0.4512], ["C", "4e", -0.021, 0.176, 0.6114], ["C", "4e", 0.0671, 0.1783, 0.4249], ["C", "4e", 0.0773, 0.7238, 1.0048], ["C", "4e", 0.1346, 0.0758, 0.1215], ["C", "4e", 0.1581, 0.1029, 0.6113], ["C", "4e", 0.2165, 0.103, 0.4955], ["C", "4e", 0.3495, 0.1312, 0.9595], ["C", "4e", 0.4548, 0.2118, 0.1687], ["O", "4e", 0.0699, 0.5124, 0.6587], ["O", "4e", 0.3962, 0.7117, 0.2637], ["O", "4e", 0.4283, 0.0795, 0.8899]], "relaxed_in": "r²SCAN+rVV10", "starting_structure": "a measured one from the Crystallography Open Database"}, "ground_state": {"method": "r²SCAN+rVV10", "program": "dft", "energy_above_hull_meV_per_atom": 437, "magnetic_order": "none"}, "notes_on_the_results": {"notes": ["Every transition is moved up by 1.01 eV, which makes the least direct gap 4.36 eV, as in HSE06. That is also its band gap.", "The transition across r²SCAN+rVV10's least direct gap, at Γ, is weak: its Kane energy 2|p|²/m is 0.61 eV, as a mean over polarisations. That is summed over the 3 transitions within about 0.03 eV of the lowest. The first transition at that point whose mean Kane energy is 1 eV or more lies 1.27 eV higher. But absorption is strong just above that gap, so the transition across the least direct gap doesn't describe the edge.", "Up to 11 eV, the mean ε₂, smoothed by 0.1 eV, has peaks of 10 at 6.5 eV, 2.3 at 8.8 eV and 2.2 at 9.6 eV.", "The remaining notes are on the crystal's structure and ground state.", "Its volume ends 9% smaller and its cell's c ends 6% shorter than in the measured structure from which it began. The calculation leaves out thermal and zero-point expansion."]}, "run_times": {"this_property": ["HSE06 single point with band energies (76 atoms, 12 k-points, bands at 7 k-points): 87 s on 32 vCPUs (Intel Xeon).", "r²SCAN+rVV10 single point with independent-particle optics (76 atoms, 24 k-points, 12-point k-mesh for the optics, 358 bands, k·p interpolation between the k-points): 61 s on 16 vCPUs (Intel Xeon).", "r²SCAN+rVV10 single point with independent-particle optics (76 atoms, 24 k-points, 1 k-point for the optics, 128 empty bands): 61 s on 16 vCPUs (Intel Xeon).", "Together these used 79 vCPU-minutes."]}}